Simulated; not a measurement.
{"formula": "BaPr2Sc2O7", "space_group": "P4_2/mnm", "property": "point defect", "of": {"defect": "Zr on Sc's site"}, "method": {"name": "HSE06 supercell at one k-point, with the atoms held where r²SCAN left them after a search in PBEsol, and corrected for its size", "program": "VASP 6.6.1, with our DFT code for the band gap and the permittivities, and pydefect 0.10.1 for the correction"}, "notes": ["Charges from +1 to −1 were calculated, in a supercell of 192 atoms whose images lie 11.6 Å apart. There, at one mean-value k-point, away from Γ, VASP relaxed ten defect structures with PBEsol, and then, with r²SCAN, the best at each charge that the defect held. A relaxation stops, often at its first step in the second functional, once it is predicted to gain under 4 meV more in the first or 8 meV in the second, and that gain is counted. One that runs out of steps may have up to 50 meV left. The size correction (after Kumagai and Oba) uses a static permittivity of 21.", "Only the nearest neighbours are listed, so longer bonds may be left out.", "The remaining notes are on the crystal's structure and ground state.", "Pr is calculated as trivalent, with its 4f electrons held in the core, so their moment and levels are left out. Its PAW file is pslibrary's, regenerated with an added f projector that was set by agreement with VASP.", "Pr's filled 4f level can really lie above the anions' bands, and narrow the gap greatly.", "The gap in r²SCAN is usually too narrow, unless a real 4f level lies inside it."], "caution": "Some of these results are doubtful; see the notes after them.", "values": {"host_band_gap_eV": 5.18, "stable_charges": [1, 0], "further_charges_may_be_stable": true, "transition_levels": [{"charges": "+1/0", "above_valence_band_eV": null, "below_conduction_band_eV": null}]}, "structure": {"cell": {"a": 5.812, "c": 20.51}, "sites": [["Ba", "4f", 0.2408, 0.2408, 0], ["Pr", "8j", 0.2278, 0.2278, 0.1836], ["Sc", "8j", 0.2436, 0.2436, 0.3996], ["O", "4e", 0, 0, 0.0939], ["O", "4e", 0, 0, 0.3736], ["O", "4g", 0.283, 0.717, 0], ["O", "8h", 0, 0.5, 0.1116], ["O", "8j", 0.3087, 0.3087, 0.2918]], "relaxed_in": "r²SCAN", "starting_structure": "a calculated one from the Materials Project"}, "ground_state": {"method": "r²SCAN", "program": "our DFT code", "energy_above_hull_meV_per_atom": 0, "magnetic_order_without_4f_moments": "none"}, "notes_on_the_results": {"notes": ["VASP then ran HSE06 on three of the defect's structures and on the perfect cell, with the atoms held. Those are the states that were stable in r²SCAN or might become so, with any other spin that lay lowest in PBEsol but that neither of the two could hold, and the hybrid hasn't tested any other charge. The valence-band top is the perfect cell's highest level, moved by r²SCAN's step from its k-point to the true top, and the gap of 5.2 eV is HSE06's by our DFT code. The 4f electrons of Pr are held in the core, so any band edge, level or trapping that they would bring is left out.", "A carrier is widely spread in the hybrid. In so small a cell its exchange with itself and the size correction then make its level too deep, so that isn't settled.", "As the Fermi level rises through the gap, the defect's charge goes from +1 to 0. (+1/0) isn't settled, and came out 5.06 eV above the valence-band top and 0.12 eV below the conduction-band bottom. No negative state was found to be stable in the gap (though the crossing (0/−1) lies only 0.03 eV inside the conduction band).", "Counting from the valence-band top, the study from r²SCAN's energies, in the same gap, has (+1/0) not settled.", "At a charge of +1, it has 6 O at 2.05 to 2.24 Å, where Sc had 6 O at 2.07 to 2.27 Å. At a charge of 0, with one unpaired electron, it has 6 O at 2.07 to 2.22 Å, where Sc had 6 O at 2.07 to 2.27 Å.", "At a charge of 0 a carrier has a wide orbital, which in so small a cell gains up to 0.05 eV too much by exchange with itself, so it may be bound that much less. At a charge of 0 the structure wasn't relaxed in the hybrid, and may spread the electron too far in so polar a crystal, so its level may be deeper.", "Where Zr has a partly filled d or f shell, its levels are less sure, since its structures and spins come from semilocal functionals, and a hybrid too can misplace such a shell. At a charge of −1 the extra electrons spread widely from each of the search's usual starting structures that settled in PBEsol, whose conduction band lies too low. So four distorted starting structures were relaxed again at a k-point where that band lies 0.49 eV higher. None gave a settled structure with those electrons localised in the gap. A DX centre isn't ruled out.", "HSE06 often makes so wide a gap too narrow, by a few tenths of an eV or, in the widest, by over 2 eV, so levels may lie further from one edge or both than is given, and one just inside the true gap may be missed."], "on_the_method": {"known_error": "Twenty donors' levels were 0.13 eV from measured ones on average, but the eight deeper than 0.1 eV were 0.3 off and the worst 1.2."}}, "run_times": {"this_property": ["Our DFT code, r²SCAN single point (48 atoms, 16 k-points): 26 s on 4 vCPUs (AMD EPYC).", "Our DFT code, HSE06 single point with band energies (48 atoms, 16 k-points, bands at 1 k-point): 3.0 min on 32 vCPUs (Intel Xeon).", "Our DFT code, r²SCAN single point with band energies (48 atoms, 36 k-points, bands at 4 k-points): 16 s on 16 vCPUs (AMD EPYC).", "Our DFT code, r²SCAN DFPT Γ-point phonons, permittivity and Born charges with their ground state (48 atoms, 16 k-points, 16-point k-mesh for the field's response in a reduced basis): 40 min on 16 vCPUs (AMD EPYC).", "pydefect, finite-size charge corrections, 20 runs: 2 to 21 s each on 4 vCPUs, summing to 2.3 min.", "Its runs, timed or not, include those on the perfect crystal, and the semilocal search for the defect's structures."]}}